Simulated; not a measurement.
{"formula": "ZrMoSb4", "space_group": "Cm", "property": "Bader charges", "method": {"name": "r²SCAN, with Bader's analysis of the density", "program": "our DFT code", "known_error": "In our tests on over 100 crystals, our DFT code's and VASP's mean charges of an element differed by 0.01 e in the median, and by about 0.3 e at most, in perchlorates, where our DFT code's match a calculation with all the electrons."}, "notes": ["Sites are numbered by element in the order of the structure's list, and are given only where an element's atoms differ by 0.05 e or more.", "A Bader charge is not an oxidation state: in a salt it's usually smaller, and in an alloy it also counts how the atoms share the space.", "Our own script averages the atoms' charges, and gives any maximum of the density on a bond between two like atoms of a non-metal or metalloid to those atoms.", "Electrons between the atoms, as in an electride, count as an atom's unless the density has a maximum there.", "The values leave out spin–orbit coupling."], "caution": "The crystal's structure or ground state is in some doubt; see the notes after the results.", "structure": {"cell": {"a": 10.334, "b": 3.666, "c": 8.505, "beta": 119.39}, "sites": [["Zr", "2a", 0, 0, 0], ["Mo", "2a", 0.3046, 0, 0.3849], ["Sb", "2a", 0.2918, 0, 0.7124], ["Sb", "2a", 0.5614, 0, 0.309], ["Sb", "2a", 0.7586, 0, 0.1026], ["Sb", "2a", 0.9943, 0, 0.6437]], "relaxed_in": "r²SCAN", "starting_structure": "a calculated one, made by putting other elements into a structure from the Materials Project or the Crystallography Open Database and relaxing it with the learned potential PET-OMat"}, "values": {"mean_charges_e": {"Zr": 1.42, "Mo": 0.37, "Sb": -0.45}, "charges_of_unlike_sites_e": {"Sb1": -0.4, "Sb2": -0.47, "Sb3": -0.68, "Sb4": -0.24}, "mean_basin_volumes_Å3": {"Zr": 15.3, "Mo": 17.3, "Sb": 26.9}}, "ground_state": {"method": "r²SCAN", "program": "our DFT code", "energy_above_hull_meV_per_atom": 18, "magnetic_order": "none"}, "notes_on_the_results": {"notes": ["The remaining notes are on the crystal's structure and ground state.", "The ground state's bands, in r²SCAN, touch or overlap only slightly, and that functional can close a real gap."]}, "run_times": {"this_property": ["Our DFT code, r²SCAN single point with Bader charges (6 atoms, 675 k-points): 47 s on 4 vCPUs (AMD EPYC)."]}}